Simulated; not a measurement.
{"formula": "Ca4BiPO", "space_group": "I4mm", "property": "surface energy and band edges", "of": {"face": "(1 0 0)", "termination": "Ca4BiPO, with Ca4BiPO at 2.29 Å beneath it as cut"}, "method": {"name": "r²SCAN on a slab, with HSE06 for the band edges that are marked so", "program": "dft", "known_error": "In our tests on ten faces, ionisation energies were on average 0.4 eV off in HSE06 and 0.8 in r²SCAN, and up to 1.1 and 1.7 too low (MgO), and seven faces' affinities 0.3 and 0.4 eV off on average, and up to 0.9 and 1.2; the surface energy is untested."}, "notes": ["The band edges given are the crystal's own.", "The surface stress is rough: in our test on one face of a metal, it went from 0.8 to 1.9 N/m with the mesh and the thickness.", "The cut breaks 8.1 Ca–Bi (3.32 to 3.34 Å), 8.1 Ca–P (3.05 to 3.28 Å) and 2.7 Ca–O (2.30 Å) bonds per nm², for the two new faces together.", "The slab is bare and stoichiometric. A learned potential (PET-OMat) chose its cut and starting positions, from which r²SCAN relaxed it, with its middle held. A reconstruction may have been missed.", "The remaining notes are on the crystal's structure and ground state.", "Without spin–orbit coupling, the gap in r²SCAN of a compound of Pb, Bi or Po can be far wider than the real one, as it is in PbTe and Bi₂Te₃.", "With spin–orbit coupling a gap in r²SCAN is usually too narrow, so it needn't be nearer the real one than the gap without."], "caution": "Some of these results are doubtful; see the notes after them.", "values": {"surface_energy_J_per_m2": 0.86, "ionisation_energy_eV": 3.71, "electron_affinity_eV": 2.27, "ionisation_energy_hse06_eV": 3.84, "electron_affinity_hse06_eV": 2.1, "work_function_eV": 2.88, "gap_at_face_eV": 0.0, "tensile_surface_stress_averaged_over_directions_N_per_m": 0.5, "outer_atoms_move_out_from_slab_middle_A": {"Bi": 0.17, "Ca": {"least": -0.67, "greatest": 0.18}, "P": -0.39, "O": -0.05}}, "structure": {"cell": {"a": 4.585, "c": 16.238}, "sites": [["Ca", "2a", 0, 0, 0], ["Ca", "2a", 0, 0, 0.3528], ["Ca", "4b", 0, 0.5, 0.1549], ["Bi", "2a", 0, 0, 0.8031], ["P", "2a", 0, 0, 0.5308], ["O", "2a", 0, 0, 0.1409]], "relaxed_in": "r²SCAN", "starting_structure": "a calculated one from the Open Quantum Materials Database", "slab": {"atoms": 56, "thickness_A": 18.3, "surface_cell": {"a": 4.59, "b": 16.24, "gamma": 90.0}}}, "ground_state": {"method": "r²SCAN", "program": "dft", "energy_above_hull_meV_per_atom": 7, "magnetic_order": "none"}, "notes_on_the_results": {"notes": ["The face has states of its own at the Fermi level. Moments or a larger reconstruction could open a gap and lower the energy.", "HSE06 was run on a mesh that is coarse for a slab with no gap, so its band edges are less sure.", "The values leave out spin–orbit coupling, which takes the crystal's gap from 1.44 to 1.01 eV, and can move both band edges."]}, "run_times": {"this_property": ["The learned potential PET-OMat, first guess at the structure, which DFT may not use (7 atoms): 7 s on 4 vCPUs (AMD EPYC).", "The learned potential PET-OMat, screening and relaxations of candidate slabs, 6 runs (at most 128 atoms): from 41 s (1 face) to 3.0 min (13 faces) on 16 vCPUs, summing to 7.0 min.", "r²SCAN single point, 15 runs: from 11 s (7 atoms, 75 k-points) to 4.2 min (7 atoms, 1,386 k-points) on 4 vCPUs (Intel Xeon), summing to 19 min.", "r²SCAN single point, 26 runs: from 17 s (42 atoms, 12 k-points, cell with vacuum) to 8.9 min (84 atoms, 30 k-points, cell with vacuum) on 16 vCPUs, summing to 56 min.", "r²SCAN relaxation in a fixed cell, 7 runs (cell with vacuum): from 27 s (28 atoms, 6 k-points, 5 steps) to 3.3 min (56 atoms, 24 k-points, 6 steps) on 16 vCPUs, summing to 8.1 min.", "r²SCAN single point with band energies, 2 runs (12 k-points, cell with vacuum): 39 s (42 atoms, bands at 20 k-points) and 6.7 min (84 atoms, bands at 14 k-points) on 16 vCPUs.", "r²SCAN single point with band energies, 2 runs (7 atoms, bands at 1 k-point): 8 s (75 k-points) and 18 s (147 k-points) on 4 vCPUs (Intel Xeon).", "HSE06 single point with band energies (7 atoms, 147 k-points, bands at 2 k-points): 16 s on 16 vCPUs (Intel Xeon).", "HSE06 single point, 3 runs (cell with vacuum): from 18 s (28 atoms, 4 k-points) to 3.8 min (56 atoms, 4 k-points) on 16 vCPUs, summing to 7.5 min.", "Together these used 24 vCPU-hours.", "These runs were for 10 cuts of its faces together."]}}